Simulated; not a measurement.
{"formula": "In1.25Ga0.75O3", "space_group": "R-3c", "property": "random alloy", "of": {"alloy": "(In1-xGax)2O3", "x": 0.375}, "method": {"name": "r²SCAN on a special quasirandom cell of 120 atoms, at 0 K and without the entropy of mixing; the gap is HSE06's without spin–orbit coupling, self-consistent on one k-point, plus what a dense mesh adds in the end members, and with degenerate band edges averaged", "program": "The DFT code, and icet 4.0 for the arrangement", "known_error": "In our tests on 31 oxides and halides of Zn, Cd, Ga, In, Ge, Sn or Sb, HSE06's gap was nearly always narrower than the measured one, by 0.55 eV on average; in 15 alloys, mostly of tetrahedral semiconductors, its bowing was 0.2 eV off on average."}, "notes": ["The distances are means over each shared site's 6 nearest atoms.", "Coordinates of k are in the reciprocal axes of the conventional cell."], "structure": {"cell": {"a": 5.318, "c": 14.168}, "sites": [[{"In": 0.625, "Ga": 0.375}, "12c", 0, 0, 0.1425], ["O", "18e", 0.2997, 0, 0.25]], "relaxed_in": "r²SCAN", "starting_structure": "one between the relaxed In2O3 and Ga2O3, both begun in the structure of In2O3, which is a measured one from the Crystallography Open Database"}, "values": {"band_gap_eV": 3.08, "band_gap_with_spin_orbit_eV": 3.08, "gap_type": "indirect", "valence_top_at": "near k = (0.17, 0.17, 0)", "conduction_bottom_at": "Γ", "least_direct_gap_eV": 3.29, "bowing_at_this_x_eV": 1.54, "end_members_gaps_in_this_structure_eV": {"In2O3": 2.74, "Ga2O3": 4.62}, "mixing_energy_meV_per_atom": 41.3, "interaction_parameter_eV_per_shared_site": 0.44, "formation_energy_eV_per_atom": -1.878, "density_g_per_cm3": 7.0, "volume_Å3_per_atom": 11.57, "volume_above_vegards_law_percent": 0.4, "mean_nearest_neighbour_distances_Å": {"In–O": 2.18, "Ga–O": 2.05}}, "ground_state": {"method": "r²SCAN", "program": "dft", "energy_above_hull_meV_per_atom": 63}, "notes_on_the_results": {"notes": ["Among measured and predicted phases the hull is of InGaO3 (P6_3/mmc) and In2O3 (Ia-3), and lies 22 meV per atom below the end members in this structure, from which the mixing energy is taken.", "The structure is the supercell's average, in In2O3's symmetry, and the atoms lie up to 0.24 Å from its sites. A learned potential took the relaxation's first steps, and DFT finished it.", "The formation energy is relative to α-Ga, tetragonal In and O₂ molecules."]}, "run_times": {"this_property": ["r²SCAN single point, 2 runs (10 atoms): 4 s (7×7×7 k-mesh) and 5 s (4×4×4 k-mesh, spin-polarised) on 4 vCPUs (AMD EPYC).", "r²SCAN relaxation (10 atoms, 4×4×4 k-mesh, 4 steps): 4 s on 4 vCPUs (AMD EPYC).", "r²SCAN single point with band energies, 3 runs (10 atoms, 4×4×4 k-mesh): from 4 s (bands at 21 k-points) to 7 s (bands at 19 k-points) on 4 vCPUs (AMD EPYC), summing to 16 s.", "The learned potential PET-MAD, first guess at the structure, which DFT may not use (10 atoms): 11 s on 4 vCPUs (Intel Xeon).", "r²SCAN single point, 4 runs (10 atoms): from 8 s (98 k-points, spin-polarised) to 10 s (96 k-points) on 4 vCPUs (Intel Xeon), summing to 34 s.", "r²SCAN relaxation (10 atoms, 98 k-points, 5 steps): 8 s on 4 vCPUs (Intel Xeon).", "r²SCAN relaxation (120 atoms, 2×2×2 k-mesh, 4 steps): 79 s on 16 vCPUs (Intel Xeon).", "r²SCAN single point with band energies, 4 runs (10 atoms): from 5 s (12 k-points, bands at 4 k-points) to 9 s (98 k-points, bands at 91 k-points) on 4 vCPUs (Intel Xeon), summing to 27 s.", "r²SCAN single point with band energies (120 atoms, 1 k-point, bands at 13 k-points): 75 s on 16 vCPUs (Intel Xeon).", "The learned potential PET-MAD, relaxations of the shaken end members, with the choice of their supercell (120 atoms): 34 s on 4 vCPUs (Intel Xeon).", "HSE06 single point with band energies, 4 runs (10 atoms, bands at 4 k-points): from 18 s (4×4×4 k-mesh) to 25 s (12 k-points) on 16 vCPUs (Intel Xeon), summing to 85 s.", "icet and the learned potential PET-MAD, search for a special quasirandom structure, and its relaxation to start DFT from (120 atoms): 66 s on 4 vCPUs (Intel Xeon).", "r²SCAN+SOC single point with band energies, 2 runs (10 atoms, 12 k-points, bands at 4 k-points): 9 to 12 s each on 4 vCPUs (Intel Xeon).", "HSE06 single point with unfolded bands (120 atoms, 1 k-point, bands at 4 k-points): 50 min on 16 vCPUs (Intel Xeon).", "Together these used 15 vCPU-hours.", "Its runs, timed or not, include those on its pure end members."]}}